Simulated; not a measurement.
{"formula": "Zr2TiPt9", "space_group": "P4/mmm", "property": "plasma frequency and Fermi velocity", "method": {"name": "r²SCAN", "program": "The DFT code and BoltzTraP2 26.3.1", "known_error": "In our tests on 28 metals, its plasma frequencies missed the measured ones by 13% in the median and were mostly too high, most of all in the magnets Fe and FeSn, at 1.7 and 2.6 times the measured."}, "notes": ["BoltzTraP2 interpolated the bands from 702 irreducible k-points. The sums over the Fermi surface are at 300 K, without spin–orbit coupling. The plasma frequency is Drude's, unscreened. All electrons are taken to have one mean free path λ, which isn't calculated. Correlations that make electrons heavier are left out."], "structure": {"cell": {"a": 3.99, "c": 11.967}, "sites": [["Zr", "2g", 0, 0, 0.3304], ["Ti", "1a", 0, 0, 0], ["Pt", "1c", 0.5, 0.5, 0], ["Pt", "2e", 0, 0.5, 0.5], ["Pt", "2h", 0.5, 0.5, 0.3305], ["Pt", "4i", 0, 0.5, 0.1606]], "relaxed_in": "r²SCAN", "starting_structure": "a calculated one from the Alexandria database"}, "values": {"plasma_frequency_eV": 1.96, "rms_fermi_velocity_1e5_m_per_s": 3.77, "resistivity_times_mean_free_path_1e-16_ohm_m2": 61.1, "lowest_plasma_frequency_eV": 1.61, "highest_plasma_frequency_eV": 2.11, "resistivity_times_mean_free_path_along_best_axis_1e-16_ohm_m2": 57.8, "resistivity_times_mean_free_path_along_worst_axis_1e-16_ohm_m2": 68.9}, "ground_state": {"method": "r²SCAN", "program": "dft", "energy_above_hull_meV_per_atom": 14, "magnetic_order": "none"}, "notes_on_the_results": {"notes": ["The plasma frequency is 2.11 eV in the ab plane and 1.61 along c, with a root mean square of 1.96. On their own k-mesh, these sums have 0.16 states per eV and atom at the Fermi level.", "The resistivity times λ is 57.8 × 10⁻¹⁶ Ω m² in the ab plane and 68.9 along c, with a harmonic mean of 61.1."]}, "run_times": {"this_property": ["r²SCAN single point with band energies (12 atoms, 256 k-points, bands at 50 k-points): 24 s on 4 vCPUs (AMD EPYC).", "r²SCAN single point with band energies, 6 runs (12 atoms, 256 k-points): from 12 s (bands at 126 k-points) to 33 s (bands at 702 k-points) on 16 vCPUs (AMD EPYC), summing to 2.1 min.", "BoltzTraP2, band interpolation and Boltzmann transport, 4 runs (12 atoms, 10 bands): from 5 s (50 irreducible k-points) to 10 s (702 irreducible k-points) on 4 vCPUs (AMD EPYC), summing to 33 s.", "Together these used 38 vCPU-minutes."]}}